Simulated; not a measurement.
{"formula": "La3AgO", "space_group": "Pnma", "property": "relaxed structure and formation energy", "method": {"name": "r²SCAN+rVV10", "program": "dft"}, "notes": ["A learned potential took the relaxation's first steps, and DFT finished it. No distortion of lower symmetry was looked for, except any that an order of spins or orbitals brings, so the crystal may be unstable against one.", "The hull is built from a list of measured and predicted phases of these elements, in the same method. Most of those were relaxed by a learned potential and then loosely by DFT, which in a few left the potential's cell as it was.", "In our tests the cohesive energies of 22 transition metals missed by 0.4 eV per atom on average, and a compound carries its elements' errors in proportion.", "The states at the Fermi level are averaged over about 0.1 eV.", "A label such as La1 counts that element's sites, in the structure's order.", "The formation energy is relative to double hcp La, fcc Ag and O₂ molecules."], "caution": "Some of these results are doubtful; see the notes after them.", "structure": {"cell": {"a": 7.306, "b": 10.206, "c": 6.81}, "sites": [["La", "4c", 0.0156, 0.25, 0.1026], ["La", "8d", 0.2088, 0.0445, 0.7007], ["Ag", "4c", 0.4344, 0.25, 0.9543], ["O", "4a", 0, 0, 0]], "relaxed_in": "r²SCAN+rVV10", "before_relaxation": {"source": "a guess, made by putting other elements into another crystal's structure, and relaxing or resizing it with learned potentials", "space_group": "Pnma", "cell": {"a": 7.276, "b": 10.208, "c": 6.775}, "sites": [["La", "4c", 0.0132, 0.25, 0.0974], ["La", "8d", 0.2006, 0.0437, 0.6923], ["Ag", "4c", 0.4291, 0.25, 0.9598], ["O", "4a", 0, 0, 0]]}}, "values": {"formation_energy_eV_per_atom": -1.332, "energy_above_hull_meV_per_atom": 20, "cohesive_energy_eV_per_atom": 5.07, "band_gap_eV": 0.0, "states_at_fermi_level_per_eV_per_atom": 0.67, "unenhanced_sommerfeld_coefficient_mJ_per_K2_per_mol_of_atoms": 1.57, "density_g_per_cm3": 7.07, "volume_Å3_per_atom": 25.39, "magnetic_order": "none", "dimensions_of_bonding": 3, "is_polar": false, "nearest_neighbours_Å": {"La–O": 2.57, "La–Ag": 3.08}, "neighbours": {"La1": "2 O at 2.65 Å (149° apart), 3 Ag (1 at 3.08, 1 at 3.22 and 1 at 3.84 Å) and 8 La (4 at 3.68, 2 at 3.70 and 2 at 3.73 Å)", "La2": "2 O at 2.57 and 2.59 Å (151° apart), 3 Ag (1 at 3.09, 1 at 3.18 and 1 at 3.60 Å) and 8 La at 3.58 to 3.73 Å", "Ag": "9 La at 3.08 to 3.84 Å", "O": "6 La (2 at 2.57, 2 at 2.59 and 2 at 2.65 Å) [OLa₆ octahedron]"}, "lowest_mixture_of_other_formulas": [{"formula": "La2Ag", "space_group": "Pnma", "share_of_atoms": 0.6, "formation_energy_eV_per_atom": -0.167, "structure_is_by_analogy": true}, {"formula": "LaO", "space_group": "Fm-3m", "share_of_atoms": 0.4, "formation_energy_eV_per_atom": -3.13, "structure_is_from": "the Materials Project"}], "energy_above_that_mixture_meV_per_atom": 20}, "notes_on_the_results": {"notes": ["Learned potentials relaxed some other structures of this formula and put them higher, and DFT didn't calculate them, so one may still be lower. The nearest is in space group Cmcm, and is estimated to lie about 15 meV per atom higher.", "The relaxed crystal is itself among the listed phases, one built by analogy with a form of La₃AuO.", "No lower state came from starting with parallel spins. The first, coarse run had moments, which died in the relaxation."], "on_the_method": {"known_error": "On compounds with a large volume per atom in our tests, it missed measured formation enthalpies by 0.06 eV per atom and volumes by 1.7% on average. Its competing phases and elements may have used any of our builds. Put on one zero, their energies agreed within 0.13 meV per atom in nine of ten, but about one magnetic run in fifty ended in another state."}}, "run_times": {"relaxation_and_ground_state": ["The learned potential PET-MAD, first guess at the structure, which DFT may not use (20 atoms): 12 s on 4 vCPUs (Intel Xeon).", "r²SCAN+rVV10 single point (20 atoms, 24 k-points, spin-polarised): 92 s on 4 vCPUs (Intel Xeon).", "r²SCAN+rVV10 single point, 4 runs (20 atoms): from 11 s (72 k-points, light settings) to 40 s (200 k-points) on 16 vCPUs (Intel Xeon), summing to 1.8 min.", "r²SCAN+rVV10 relaxation (20 atoms, 90 k-points, spin-polarised, 6 steps): 2.1 min on 16 vCPUs (Intel Xeon).", "r²SCAN+rVV10 single point with band energies (20 atoms, 96 k-points, bands at 114 k-points): 64 s on 16 vCPUs (Intel Xeon).", "Together these used 86 vCPU-minutes."]}}